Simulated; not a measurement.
{"series": "Ions by the loss of Br from HfBr3X, in the gas", "what_changes": "the ligand X", "about": "These values are gathered from the members' own records, and the series may have further members that aren't given here. A pair of members is compared in the methods that have both. The methods disagree on it if two put it in opposite orders, each by more than any stated margin, and it's otherwise too close to tell if one is within that margin. Signs are counted likewise. A percentage is null where the mean size is within the margin. Agreement between methods doesn't show that they're right.", "quantities": [{"quantity": "the threshold at 0 K of dissociative attachment, with the electron on what is lost, in eV", "methods_and_checks": ["A threshold is the least energy that an electron has to bring for the parts at rest, with no barrier or resonance calculated, and a negative one means that the step gives out energy. Single points in PySCF, in a triple-zeta basis with diffuse functions (quadruple zeta for CCSD(T)), on ωB97X-D3(BJ) structures, with a shared spin–orbit shift and, unless the value is vertical, zero-point energy. A member may never have been made. Each ion has the lowest form that any start reached. Other isomers weren't searched for, and may lie lower. Thresholds of attachment aren't checked against measurements."], "members": [{"member": "e⁻ + HfCpBr3 → HfCpBr2 + Br⁻ (X = Cp)", "ωB97M-V": 1.04, "PBE0-D3(BJ)": 1.06, "r²SCAN-D4": 1.02, "B2GP-PLYP-D3(BJ)": 1.24}, {"member": "e⁻ + HfClBr3 → HfClBr2 + Br⁻ (X = Cl)", "ωB97M-V": 1.21, "PBE0-D3(BJ)": 1.25, "r²SCAN-D4": 1.24, "B2GP-PLYP-D3(BJ)": 1.39, "CCSD(T)": 1.24}, {"member": "e⁻ + HfBr4 → HfBr3 + Br⁻ (X = Br)", "ωB97M-V": 1.2, "PBE0-D3(BJ)": 1.25, "r²SCAN-D4": 1.24, "B2GP-PLYP-D3(BJ)": 1.39, "CCSD(T)": 1.24}], "agreement": {"margin": 0.05, "all methods": {"on_each_member's_sign": {"agree": 3, "disagree": 0}, "on_each_pair's_order": {"agree": 2, "disagree": 0, "too_close_to_tell": 1}}, "PBE0-D3(BJ) against ωB97M-V": {"on_each_member's_sign": {"agree": 3, "disagree": 0}, "on_each_pair's_order": {"agree": 2, "disagree": 0, "too_close_to_tell": 1}, "mean_difference": 0.0367, "mean_absolute_difference_as_percent_of_the_mean_size": 3.2, "mean_absolute_difference_in_changes_between_members_as_percent_of_their_mean_size": 17.6}, "r²SCAN-D4 against ωB97M-V": {"on_each_member's_sign": {"agree": 3, "disagree": 0}, "on_each_pair's_order": {"agree": 2, "disagree": 0, "too_close_to_tell": 1}, "mean_difference": 0.0167, "mean_absolute_difference_as_percent_of_the_mean_size": 2.6, "mean_absolute_difference_in_changes_between_members_as_percent_of_their_mean_size": 35.3}, "B2GP-PLYP-D3(BJ) against ωB97M-V": {"on_each_member's_sign": {"agree": 3, "disagree": 0}, "on_each_pair's_order": {"agree": 2, "disagree": 0, "too_close_to_tell": 1}, "mean_difference": 0.19, "mean_absolute_difference_as_percent_of_the_mean_size": 16.5, "mean_absolute_difference_in_changes_between_members_as_percent_of_their_mean_size": 11.8}, "CCSD(T) against ωB97M-V": {"on_each_member's_sign": {"agree": 2, "disagree": 0}, "on_each_pair's_order": {"agree": 0, "disagree": 0, "too_close_to_tell": 1}, "mean_difference": 0.035, "mean_absolute_difference_as_percent_of_the_mean_size": 2.9, "mean_absolute_difference_in_changes_between_members_as_percent_of_their_mean_size": null}}}, {"quantity": "the threshold at 0 K of dissociative ionisation, in eV", "methods_and_checks": ["A threshold is the least energy that an electron has to bring for the parts at rest, with no barrier or resonance calculated, and a negative one means that the step gives out energy. Single points in PySCF, in a triple-zeta basis with diffuse functions (quadruple zeta for CCSD(T)), on ωB97X-D3(BJ) structures, with a shared spin–orbit shift and, unless the value is vertical, zero-point energy. A member may never have been made. Each ion has the lowest form that any start reached. Other isomers weren't searched for, and may lie lower. The check that follows covers only the members that are marked as within it. On 16 measured thresholds of dissociative ionisation (of halomethanes, three hydrides and three carbonyls), ωB97M-V is off by a mean of 0.25 eV (2.1%), which passes the limit of 3% that was set beforehand, as do its trends."], "members": [{"member": "e⁻ + HfCpBr3 → HfCpBr2⁺ + Br + 2 e⁻ (X = Cp)", "ωB97M-V": 10.95, "PBE0-D3(BJ)": 11.0, "r²SCAN-D4": 11.1, "B2GP-PLYP-D3(BJ)": 11.1}, {"member": "e⁻ + HfClBr3 → HfClBr2⁺ + Br + 2 e⁻ (X = Cl)", "ωB97M-V": 12.1, "PBE0-D3(BJ)": 12.12, "r²SCAN-D4": 12.21, "B2GP-PLYP-D3(BJ)": 12.21, "CCSD(T)": 12.17}, {"member": "e⁻ + HfBr4 → HfBr3⁺ + Br + 2 e⁻ (X = Br)", "ωB97M-V": 12.05, "PBE0-D3(BJ)": 12.05, "r²SCAN-D4": 12.14, "B2GP-PLYP-D3(BJ)": 12.13, "CCSD(T)": 12.1}], "agreement": {"margin": 0.05, "all methods": {"on_each_member's_sign": {"agree": 3, "disagree": 0}, "on_each_pair's_order": {"agree": 2, "disagree": 0, "too_close_to_tell": 1}}, "PBE0-D3(BJ) against ωB97M-V": {"on_each_member's_sign": {"agree": 3, "disagree": 0}, "on_each_pair's_order": {"agree": 2, "disagree": 0, "too_close_to_tell": 1}, "mean_difference": 0.0233, "mean_absolute_difference_as_percent_of_the_mean_size": 0.2, "mean_absolute_difference_in_changes_between_members_as_percent_of_their_mean_size": 4.3}, "r²SCAN-D4 against ωB97M-V": {"on_each_member's_sign": {"agree": 3, "disagree": 0}, "on_each_pair's_order": {"agree": 2, "disagree": 0, "too_close_to_tell": 1}, "mean_difference": 0.117, "mean_absolute_difference_as_percent_of_the_mean_size": 1.0, "mean_absolute_difference_in_changes_between_members_as_percent_of_their_mean_size": 5.2}, "B2GP-PLYP-D3(BJ) against ωB97M-V": {"on_each_member's_sign": {"agree": 3, "disagree": 0}, "on_each_pair's_order": {"agree": 2, "disagree": 0, "too_close_to_tell": 1}, "mean_difference": 0.113, "mean_absolute_difference_as_percent_of_the_mean_size": 1.0, "mean_absolute_difference_in_changes_between_members_as_percent_of_their_mean_size": 6.1}, "CCSD(T) against ωB97M-V": {"on_each_member's_sign": {"agree": 2, "disagree": 0}, "on_each_pair's_order": {"agree": 0, "disagree": 0, "too_close_to_tell": 1}, "mean_difference": 0.06, "mean_absolute_difference_as_percent_of_the_mean_size": 0.5, "mean_absolute_difference_in_changes_between_members_as_percent_of_their_mean_size": null}}}, {"quantity": "the threshold at 0 K of dissociative attachment, with the electron on what remains, in eV", "methods_and_checks": ["A threshold is the least energy that an electron has to bring for the parts at rest, with no barrier or resonance calculated, and a negative one means that the step gives out energy. Single points in PySCF, in a triple-zeta basis with diffuse functions (quadruple zeta for CCSD(T)), on ωB97X-D3(BJ) structures, with a shared spin–orbit shift and, unless the value is vertical, zero-point energy. A member may never have been made. Each ion has the lowest form that any start reached. Other isomers weren't searched for, and may lie lower. Thresholds of attachment aren't checked against measurements."], "members": [{"member": "e⁻ + HfCpBr3 → HfCpBr2⁻ + Br (X = Cp)", "note": "The methods disagree on the spin of HfCpBr2⁻: the triplet is lower in PBE0-D3(BJ) and r²SCAN-D4, by up to 0.10 eV. The relaxed HfCpBr2⁻ is taken as the singlet in every method.", "ωB97M-V": 3.44, "PBE0-D3(BJ)": 3.55, "r²SCAN-D4": 3.6, "B2GP-PLYP-D3(BJ)": 3.61}, {"member": "e⁻ + HfClBr3 → HfClBr2⁻ + Br (X = Cl)", "ωB97M-V": 3.07, "PBE0-D3(BJ)": 3.29, "r²SCAN-D4": 3.44, "B2GP-PLYP-D3(BJ)": 3.27, "CCSD(T)": 3.02}, {"member": "e⁻ + HfBr4 → HfBr3⁻ + Br (X = Br)", "ωB97M-V": 3.05, "PBE0-D3(BJ)": 3.28, "r²SCAN-D4": 3.36, "B2GP-PLYP-D3(BJ)": 3.27, "CCSD(T)": 3.0}], "agreement": {"margin": 0.05, "all methods": {"on_each_member's_sign": {"agree": 3, "disagree": 0}, "on_each_pair's_order": {"agree": 2, "disagree": 0, "too_close_to_tell": 1}}, "PBE0-D3(BJ) against ωB97M-V": {"on_each_member's_sign": {"agree": 3, "disagree": 0}, "on_each_pair's_order": {"agree": 2, "disagree": 0, "too_close_to_tell": 1}, "mean_difference": 0.187, "mean_absolute_difference_as_percent_of_the_mean_size": 5.9, "mean_absolute_difference_in_changes_between_members_as_percent_of_their_mean_size": 30.8}, "r²SCAN-D4 against ωB97M-V": {"on_each_member's_sign": {"agree": 3, "disagree": 0}, "on_each_pair's_order": {"agree": 2, "disagree": 0, "too_close_to_tell": 1}, "mean_difference": 0.28, "mean_absolute_difference_as_percent_of_the_mean_size": 8.8, "mean_absolute_difference_in_changes_between_members_as_percent_of_their_mean_size": 53.8}, "B2GP-PLYP-D3(BJ) against ωB97M-V": {"on_each_member's_sign": {"agree": 3, "disagree": 0}, "on_each_pair's_order": {"agree": 2, "disagree": 0, "too_close_to_tell": 1}, "mean_difference": 0.197, "mean_absolute_difference_as_percent_of_the_mean_size": 6.2, "mean_absolute_difference_in_changes_between_members_as_percent_of_their_mean_size": 12.8}, "CCSD(T) against ωB97M-V": {"on_each_member's_sign": {"agree": 2, "disagree": 0}, "on_each_pair's_order": {"agree": 0, "disagree": 0, "too_close_to_tell": 1}, "mean_difference": -0.05, "mean_absolute_difference_as_percent_of_the_mean_size": 1.6, "mean_absolute_difference_in_changes_between_members_as_percent_of_their_mean_size": null}}}]}